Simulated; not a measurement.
{"formula": "Co3Ni", "space_group": "P6_3/mmc", "property": "magnetic moments under pressure", "method": {"name": "r²SCAN, from cells of slightly less and more volume with the shape and atoms relaxed, at 0 K", "program": "dft", "known_error": "In our tests of r²SCAN on three strongly magnetic metals, the net moment's fall with pressure was within 12% of the measured one in two of them, but three times too small in YFe₂, and in 29 crystals whose d ln m/d ln V was 1 or more, another meta-GGA found no magnetic order in half, and typically differed by a factor of two in the rest."}, "notes": ["The remaining notes are on the crystal's structure and ground state.", "r²SCAN can give a metal moments that are too large, or that the real one lacks, and can choose the wrong order."], "structure": {"cell": {"a": 4.948, "c": 3.999}, "sites": [["Co", "6h", 0.835, 0.67, 0.25], ["Ni", "2c", "1/3", "2/3", 0.25]], "relaxed_in": "r²SCAN", "starting_structure": "a calculated one from the Materials Project"}, "values": {"log_moment_slope_with_log_volume": 0.44, "hydrostatic_bulk_modulus_GPa": 229}, "ground_state": {"method": "r²SCAN", "program": "dft", "energy_above_hull_meV_per_atom": 0, "magnetic_order": "ferromagnetic"}, "notes_on_the_results": {"notes": ["With 2% less and more volume (steps of 0.02 in ln V), and the shape and atoms relaxed, in the same magnetic order, the pressure changes by +4.80 and −4.37 GPa, which is a bulk modulus of 229 GPa. Each 1% of volume changes a by 0.33% and c by 0.34%.", "The integral of the spin density's size, which is 1.80 μB per atom, changes by −0.89% when squeezed and by +0.86% when stretched, so d ln m/d ln V is 0.44. The net moment changes by −0.040 and +0.037 μB per formula unit."]}, "run_times": {"this_property": ["r²SCAN relaxation in a fixed cell, 5 runs (8 atoms, 1,300 k-points, spin-polarised): from 9 s (1 step) to 16 s (3 steps) on 16 vCPUs (AMD EPYC), summing to 65 s."]}}